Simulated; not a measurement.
{"formula": "Ba3Fe2IrO9", "space_group": "P-3m1", "property": "magnetocrystalline anisotropy and orbital moments", "method": {"name": "r²SCAN with spin–orbit coupling, in the projected form, by second variation", "program": "dft", "known_error": "Our tests hardly cover such a crystal, and so don't give its error. r²SCAN has no unique form for spins that can tilt. On 60 random magnets with small cells, in the DFT code but with older PAW data and coarser k-meshes, the spin–orbit part in its multicollinear form, which we trust less, differed from the projected form's by a median of 21%, and had the other sign for 6. In the projected form, second variation came within 10% of self-consistent runs for 56 of the 58 of those that had both."}, "notes": ["These values belong to the calculated collinear order, which may well not be the real one, and another order would have others.", "In the calculated order, spins are opposed in all of the Fe–Fe pairs at 3.86 Å and in none of the Fe–Ir pairs at 4.13 Å. The real crystal's pattern can be another.", "With so heavy an element, second variation can be a third off a self-consistent result.", "With 4d and 5d ions we have set three insulators against measurements, whose sizes are uncertain by a factor of two or three. For SrRu₂O₆ and NaOsO₃ r²SCAN gave the measured easy axis, but a smaller size, by up to about five times, or fifteen with canting left out. For (NH₄)₂ReF₆, with rubidium standing in for its ammonium, it gave about twice the size that a powder's susceptibility suggests, and the other sign.", "The anisotropy is for 0 K, and includes the dipolar energy. We haven't tested the orbital moments against measurements.", "An element's sites are numbered as they come in the structure.", "The remaining notes are on the crystal's structure and ground state.", "The magnetic orders were compared without spin–orbit coupling, which is strong on Ir, and can change which is lowest.", "r²SCAN+U can choose the wrong magnetic order, or give one to a crystal that really has none."], "caution": "The crystal's structure or ground state is in some doubt; see the notes after the results.", "structure": {"cell": {"a": 5.705, "c": 7.004}, "sites": [["Ba", "1a", 0, 0, 0], ["Ba", "2d", "1/3", "2/3", 0.3348], ["Fe", "2d", "1/3", "2/3", 0.8558], ["Ir", "1b", 0, 0, 0.5], ["O", "3e", 0.5, 0, 0], ["O", "6i", 0.1612, 0.8388, 0.6597]], "relaxed_in": "r²SCAN+U (U = 2.5 eV on Fe)", "starting_structure": "a calculated one from the Alexandria database"}, "values": {"anisotropy_constant_MJ_per_m3": 0.94, "anisotropy_energy_meV_per_magnetic_atom": 0.39, "easy_axis": "c", "direction_is_clear_of_the_known_error": null, "orbital_moments_μB": {"spins along c": {"Ba2": 0.003, "Fe": 0.02, "Ir": -0.01, "O2": 0.013}, "spins along a": {"Ba2": 0.002, "Fe": 0.019, "Ir": -0.009, "O2": 0.012}}}, "ground_state": {"method": "r²SCAN+U", "program": "dft", "energy_above_hull_meV_per_atom": 9, "magnetic_order": "antiferromagnetic"}, "notes_on_the_results": {"notes": ["These values may be far off, even in sign, since it is an insulator whose Ir has a d orbital of the minority spin that is 53% full.", "Spin–orbit coupling is added to the collinear state by second variation. In r²SCAN the spin moments within atomic spheres are Fe ±3.71, Ir ±1.18, O2 ±0.25 μB. This calculation leaves out the U, so its moments and gap differ from the ground state's. The magnetic atoms are taken to be those of Fe and Ir. Without spin–orbit coupling, and on a rough k-mesh, the gap is about 0.7 eV.", "The easy axis comes out as c. Spins at right angles to it, along a, cost 0.386 meV per magnetic atom more, so K = 0.94 MJ/m³, to within about 0.01 from the k-points and their smearing.", "In meV per magnetic atom, the energy along a less that along c is made of +0.42 from spin–orbit coupling in second variation and −0.03 from the dipolar fields between the atoms (without a sample's shape). Half the change in each element's spin–orbit energy is Ba −0.07, Fe +0.00, Ir +0.40, O +0.00. That splits what two elements cause together equally between them, and would add up to the first part if second order were exact.", "Orbital moments are means over a site's atoms, projected on orthogonalised (Löwdin) atomic orbitals, in second variation, and positive where parallel to the atom's spin.", "The dipolar part is summed over the spin density of the run without spin–orbit coupling. It leaves out each atom's field on itself, taking an atom to be all the points that lie nearest to it.", "In its projected form, r²SCAN sees the spin density only along the direction that is being tested, so a tilt of the spins away from that direction has no exchange field.", "The finest k-mesh has 400 points, with a smearing of 0.05 eV. The directions are compared by their free energies at that smearing. The PAW data and the cutoff, of 627 eV, are the defaults of the DFT code.", "The remaining notes are on the crystal's structure and ground state.", "The crystal lies 9 meV per atom above another structure of this formula, one built by analogy with a form of Ba₃Fe₂TiO₉, in space group P6_3mc.", "The crystal has moments on Ir, which has no U, and in our tests on such compounds the gap in r²SCAN+U was typically a third of HSE06's."]}, "run_times": {"this_property": ["r²SCAN single point (30 atoms, 50 k-points, spin-polarised): 62 s on 8 vCPUs (Intel Xeon).", "NumPy and SciPy, dipolar sum over the spin density: 37 s on 8 vCPUs (Intel Xeon).", "r²SCAN single point with force-theorem magnetic anisotropy, continued from the converged state, 2 runs (30 atoms, 50 k-points, spin-polarised): 2.1 min and 8.4 min (400-point k-mesh for the non-self-consistent bands) on 8 vCPUs (Intel Xeon).", "Together these used 97 vCPU-minutes."]}}